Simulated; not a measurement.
{"formula": "BPSe4", "space_group": "I222", "property": "orbital make-up of the electronic states", "method": {"name": "r²SCAN+rVV10, with Löwdin's projections of the states", "program": "our DFT code", "known_error": "In our tests on 61 crystals, our DFT code and VASP agreed within 0.05 eV on a centre and 1 point on a share nine times in ten, but another choice of orbitals often changes a share by 10 to 60% of itself, and typically moves a centre by 0.1 eV, or by 0.3 for an early metal's d and 0.7 for a metal's p."}, "notes": ["Our DFT code projects the states on free atoms' orbitals, made orthogonal by Löwdin's method, and our own script averages over energy, so counts and shares are approximate.", "A shell's centre is the mean energy of the middle 80% of its filled states, over all its element's atoms, and its marks are the means around their 10% and 90% points. Its count includes its share of the bonds, so a formally empty shell has one too.", "Energies are from the valence-band top, and states are counted down to −17 eV. A shell may have gaps between its marks, so its centre is a mean and needn't be a level. Weight in a distant band can pull a mark far out, and the centre too.", "The shares of the highest filled and the lowest empty state are means over any states that are degenerate with them. Those within 0.3 eV can differ, since a flatter band nearby can outweigh that state.", "The rest of the states lies in shells that aren't named, such as most elements' outer s, or in no orbital, as between the atoms.", "These states are calculated without spin–orbit coupling, which would split Se 4p.", "The remaining notes are on the crystal's structure and ground state.", "The gap in r²SCAN+rVV10 is typically 20 to 30% too narrow, by our tests."], "structure": {"cell": {"a": 5.628, "b": 6.115, "c": 8.732}, "sites": [["B", "2a", 0, 0, 0], ["P", "2b", 0.5, 0, 0], ["Se", "8k", 0.2314, 0.1993, 0.1213]], "relaxed_in": "r²SCAN+rVV10", "starting_structure": "a calculated one from the Alexandria database"}, "values": {"filled_shells": {"B 2p": {"electrons_per_atom": 2.3, "centre_eV": null, "lower_mark_eV": null, "upper_mark_eV": -2.2}, "P 3p": {"electrons_per_atom": 2.9, "centre_eV": null, "lower_mark_eV": null, "upper_mark_eV": -2.9}, "Se 4p": {"electrons_per_atom": 4.2, "centre_eV": -2.84, "lower_mark_eV": -6.7, "upper_mark_eV": -0.7}}, "shares_within_0.3_eV_of_the_valence_band_top_percent": {"Se 4p": 99, "the rest": 1}, "shares_within_0.3_eV_of_the_conduction_band_bottom_percent": {"Se 4p": 62, "B 2p": 4, "P 3p": 1, "the rest": 34}, "shares_of_the_highest_filled_state_percent": {"Se 4p": 100}, "shares_of_the_lowest_empty_state_percent": {"Se 4p": 64, "the rest": 36}}, "ground_state": {"method": "r²SCAN+rVV10", "program": "our DFT code", "energy_above_hull_meV_per_atom": 65, "magnetic_order": "none"}, "notes_on_the_results": {"notes": ["Part of B 2p lies far down, among the s bands, which pull its lower mark down to −13.9 eV, and can pull its centre too, which comes out at −5.95 eV, so neither is given as a value.", "Part of P 3p lies far down, among the s bands, which pull its lower mark down to −13.8 eV, and can pull its centre too, which comes out at −6.61 eV, so neither is given as a value."]}, "run_times": {"this_property": ["Our DFT code, r²SCAN+rVV10 single point with density of states (6 atoms, 6×6×6 k-mesh, 12×12×12 k-mesh for the density of states): 19 s on 16 vCPUs (AMD EPYC)."]}}